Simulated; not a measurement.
{"material": "amorphous SiO₂/largely crystalline HfO₂ with an oxide layer of 50% Gd and 50% Ti", "family": "dipole layers between amorphous silica and largely crystalline hafnia", "design": {"dopant": "Gd", "codopant": "Ti", "share": 50}, "added_cations_1e14_per_cm2": {"Gd": 3.63, "Ti": 3.63}, "method": "Learned potentials made this structure. NEP89 quenched the two films, and PET-MAD relaxed them, and then, with every mass set to 25 u, melted the middle of the stack at 5000 K, held it at 3200 K for 4.5 ps, cooled it to 1400 K in 9 ps and then to 100 K, and relaxed it. r²SCAN in VASP at 420 eV (PAW, Γ point, dipole correction) then relaxed it for up to 12 steps, towards 0.12 eV/Å. Atoms tagged 0 stayed where the potentials put them, and those tagged 2 moved as one body. A threshold shift is the vacuum step of a blank, which is the same stack with a layer of HfO₂, less this stack's. The learned potential is poor for open 4f shells, so it melted Y in place of Gd, and only the DFT relaxation tells the two apart. There Gd is trivalent, with its 4f electrons held in the core, so their levels are left out of the gap. Our DFT code has no PAW file of Eu, Gd or Yb with 4f in the core, so VASP calculated these cells. The undoped ones are our DFT code's.", "check_against_measurements": "This method missed its check: for six elements, differences between mean shifts were 0.32 V off, where 0.25 was allowed and predicting no change gives 0.44. That supports a large change's direction, and not its size. The other quantities are unchecked. Measured with Gd alone, in other stacks: about −0.35 V from a cap of unknown dose, though +0.11 V without the gate's silicon overlayer (Caraveo-Frescas et al., Applied Physics Letters, 2012). Measured with Ti alone, in other stacks: about +0.25 V for 1 nm of its oxide (Maeng et al., Applied Physics Letters 96, 082905, 2010).", "limits": "There is no silicon channel, gate metal or fixed charge, and the layer was put at the interface by hand. The potentials have no explicit long-range electrostatics. PET-MAD's energies favour large dipoles more than r²SCAN's do, so it probably exaggerates differences between layers. The slab's free faces can set its gap. The melt's height is fixed by an assumed volume for each oxide, which the added thickness mostly repeats.", "note": "This is one small glass. Its step scatters from glass to glass by 0.6 to 1.2 V, depending on the layer, so only the mean of many is a prediction. A state's shares are of its weight inside VASP's PAW spheres, and another division would give other shares.", "zero_of_the_shifts": "The blank only adds HfO₂ to HfO₂, which should shift nothing, yet its vacuum step lies 0.26 ± 0.05 V from that of the stack with no layer, for an unknown cause. So the zero of these shifts is unsure by about that much, and those from the blank were mostly more negative than the measured ones.", "threshold_shift_of_all_cells_V": {"mean": -0.309, "standard_error": 0.072, "cells": 126, "mean_from_the_stack_with_no_layer": -0.04}, "r2SCAN": {"vacuum_step_hafnia_less_silica_eV": -0.954, "slab_gap_eV": 2.739, "highest_filled_state_shares": {"Si": 0.0, "O": 0.95, "Hf": 0.05, "Ti": 0.0, "Gd": 0.0}, "lowest_empty_state_shares": {"Si": 0.0, "O": 0.09, "Hf": 0.01, "Ti": 0.89, "Gd": 0.01}, "threshold_shift_V": -1.448, "largest_force_left_eV_per_angstrom": 0.09, "dopants": {"Gd": {"effective_coordination_number": 5.92, "oxygen_bond_angstrom": 2.325, "share_of_its_oxygens_on_Si": 0.5, "share_of_its_oxygens_on_Hf": 0.54}, "Ti": {"effective_coordination_number": 4.13, "oxygen_bond_angstrom": 1.858, "share_of_its_oxygens_on_Si": 0.5, "share_of_its_oxygens_on_Hf": 0.5}}, "Si_O_Si_bridges": 39, "oxygens_on_one_Si": 18, "O_O_bonds": 0}, "structure_from_the_learned_potentials": {"cell_angstrom": [10.5, 10.5, 29.0], "elements": "Si O O O O O Si Si Si O O Si O O O O Si O Si O O Si Si O O O Si O O Si O O Si Si O Si O Si O O Si Si Si O O O O O Si O O O O O O O O O Si O O O Si O Si O Si O O O Si O Hf Hf Hf O O O O O O O O O O O O Hf Hf Hf O O Hf Hf Hf O Hf Hf O Hf Hf O O O O O Hf O O O Hf Hf O Hf O O O Hf O Hf O O O O O O O O Hf O O O O O O Hf Hf Hf O Hf O O O O Ti O O Gd O Gd O Ti O Gd O Ti O Ti O O O Gd O O O O", "tags": "1110001011101001010110000001010001111000110010010101001010110110100101012222112221122111111211222121212111221111211122122111122222122121222111221111111111111111111111", "positions_angstrom": [[6.805, 6.9, 13.01], [8.934, 5.191, 9.789], [4.522, 9.975, 9.871], [1.648, 9.165, 5.542], [3.771, 7.743, 5.164], [7.476, 1.032, 5.805], [0.484, 4.954, 14.532], [8.667, 5.42, 8.218], [4.702, 0.719, 15.348], [3.772, 2.415, 10.719], [5.498, 6.176, 12.364], [5.131, 8.196, 5.951], [0.854, 9.77, 12.545], [7.151, 5.95, 8.098], [3.136, 3.356, 7.107], [0.5, 1.216, 14.137], [9.757, 3.975, 6.196], [6.646, 7.778, 14.36], [4.71, 3.02, 7.079], [5.913, 3.877, 11.078], [2.007, 4.135, 9.387], [0.182, 9.459, 6.158], [2.316, 7.725, 5.86], [6.136, 0.165, 7.827], [9.752, 8.157, 5.82], [8.655, 4.036, 7.384], [6.038, 0.501, 6.267], [1.884, 9.201, 10.297], [9.465, 2.635, 5.39], [2.608, 3.562, 10.786], [4.958, 1.707, 6.141], [1.26, 6.576, 5.441], [10.224, 6.617, 6.005], [3.475, 8.961, 10.578], [3.384, 4.87, 11.38], [5.289, 2.588, 10.194], [3.55, 7.278, 14.453], [5.891, 5.716, 7.109], [1.317, 1.88, 8.409], [0.708, 3.971, 6.913], [6.026, 10.441, 9.422], [4.832, 4.744, 12.093], [0.189, 0.71, 8.567], [9.818, 6.382, 7.577], [7.912, 10.202, 12.304], [0.458, 9.828, 7.734], [9.933, 0.17, 5.442], [7.235, 9.454, 9.851], [9.016, 1.282, 6.158], [9.885, 4.513, 15.665], [6.062, 6.858, 5.935], [0.027, 0.447, 10.151], [9.345, 1.273, 7.779], [4.539, 5.926, 8.001], [3.719, 7.53, 9.861], [2.402, 7.455, 7.47], [7.396, 7.693, 11.734], [9.585, 5.311, 5.267], [0.47, 9.608, 10.962], [1.504, 2.829, 11.684], [4.741, 8.423, 7.522], [6.247, 1.308, 10.318], [0.34, 10.077, 14.083], [5.104, 2.772, 8.623], [8.065, 9.045, 11.182], [5.697, 9.625, 5.444], [1.774, 3.389, 7.978], [7.92, 5.78, 13.395], [5.662, 4.224, 6.509], [9.639, 8.683, 10.876], [3.788, 7.325, 8.277], [3.711, 8.953, 12.172], [4.344, 4.559, 23.396], [7.844, 9.811, 23.414], [6.094, 1.894, 22.3], [7.844, 0.779, 22.022], [5.342, 1.099, 16.829], [9.609, 2.277, 20.164], [6.095, 8.517, 23.784], [4.345, 3.306, 21.811], [7.847, 8.56, 21.829], [9.469, 6.984, 20.24], [6.306, 7.418, 20.233], [6.092, 5.706, 23.829], [6.09, 0.46, 23.836], [4.59, 5.533, 16.162], [8.315, 8.886, 19.208], [4.483, 7.892, 19.457], [7.674, 2.793, 19.509], [7.004, 10.027, 20.125], [0.626, 8.714, 18.35], [4.344, 0.778, 22.014], [1.936, 9.42, 17.089], [0.691, 6.966, 19.388], [4.343, 9.813, 23.411], [0.843, 0.78, 22.015], [0.844, 4.56, 23.402], [9.611, 4.508, 17.649], [4.346, 8.558, 21.828], [8.985, 9.86, 17.527], [7.842, 4.558, 23.4], [3.511, 8.227, 17.607], [2.594, 0.463, 23.832], [0.393, 2.871, 17.791], [6.146, 1.598, 20.207], [8.157, 4.796, 19.174], [2.595, 7.149, 22.309], [9.59, 3.267, 23.775], [3.334, 3.163, 17.214], [3.525, 1.754, 14.965], [4.203, 1.953, 18.488], [0.932, 3.039, 19.719], [9.597, 8.519, 23.785], [7.876, 6.918, 18.727], [4.643, 3.931, 13.436], [4.163, 9.672, 15.227], [7.844, 6.034, 22.016], [9.593, 1.897, 22.304], [7.629, 5.53, 16.777], [9.595, 7.15, 22.31], [2.596, 5.707, 23.829], [2.704, 2.128, 19.941], [1.554, 9.343, 14.946], [2.647, 7.196, 20.1], [5.916, 3.513, 15.81], [2.595, 3.267, 23.767], [0.839, 3.307, 21.818], [9.595, 0.462, 23.836], [2.594, 1.896, 22.298], [7.843, 3.307, 21.814], [9.884, 6.508, 17.704], [9.594, 5.707, 23.83], [0.845, 6.032, 22.015], [5.236, 9.724, 19.282], [0.844, 8.557, 21.828], [7.207, 2.013, 16.077], [0.844, 9.814, 23.41], [6.094, 7.149, 22.308], [6.092, 3.265, 23.769], [3.905, 3.868, 15.246], [5.747, 3.469, 18.521], [0.398, 6.54, 14.503], [4.345, 6.032, 22.011], [2.594, 8.519, 23.782], [5.988, 4.85, 17.25], [0.205, 0.156, 16.727], [8.016, 8.124, 16.932], [8.832, 6.849, 15.325], [1.852, 4.101, 14.881], [8.387, 4.468, 11.637], [9.408, 9.424, 14.401], [3.104, 8.776, 13.883], [10.316, 4.296, 13.149], [5.132, 7.677, 16.078], [9.192, 2.466, 11.682], [7.82, 0.134, 14.09], [7.963, 0.718, 18.749], [0.055, 2.512, 12.708], [2.771, 0.616, 17.558], [8.338, 1.82, 14.346], [5.741, 6.67, 18.066], [1.468, 1.975, 16.204], [6.0, 0.799, 14.38], [8.255, 2.896, 17.469], [7.766, 0.047, 16.083], [0.729, 4.922, 19.186]]}, "structure_after_r2SCAN": {"cell_angstrom": [10.5, 10.5, 29.0], "elements": "Si O O O O O Si Si Si O O Si O O O O Si O Si O O Si Si O O O Si O O Si O O Si Si O Si O Si O O Si Si Si O O O O O Si O O O O O O O O O Si O O O Si O Si O Si O O O Si O Hf Hf Hf O O O O O O O O O O O O Hf Hf Hf O O Hf Hf Hf O Hf Hf O Hf Hf O O O O O Hf O O O Hf Hf O Hf O O O Hf O Hf O O O O O O O O Hf O O O O O O Hf Hf Hf O Hf O O O O Ti O O Gd O Gd O Ti O Gd O Ti O Ti O O O Gd O O O O", "tags": "1110001011101001010110000001010001111000110010010101001010110110100101012222112221122111111211222121212111221111211122122111122222122121222111221111111111111111111111", "positions_angstrom": [[6.683, 6.904, 12.998], [8.922, 5.178, 9.789], [4.421, 9.982, 9.837], [1.648, 9.165, 5.542], [3.771, 7.743, 5.164], [7.476, 1.032, 5.805], [0.293, 4.987, 14.568], [8.667, 5.42, 8.218], [4.482, 0.69, 15.308], [3.663, 2.422, 10.666], [5.388, 6.169, 12.357], [5.131, 8.196, 5.951], [0.748, 9.691, 12.563], [7.151, 5.95, 8.098], [3.136, 3.356, 7.107], [0.289, 1.172, 14.112], [9.757, 3.975, 6.196], [6.483, 7.779, 14.339], [4.71, 3.02, 7.079], [5.793, 3.849, 11.131], [1.939, 4.158, 9.377], [0.182, 9.459, 6.158], [2.316, 7.725, 5.86], [6.136, 0.165, 7.827], [9.752, 8.157, 5.82], [8.655, 4.036, 7.384], [6.038, 0.501, 6.267], [1.807, 9.139, 10.315], [9.465, 2.635, 5.39], [2.522, 3.588, 10.781], [4.958, 1.707, 6.141], [1.26, 6.576, 5.441], [10.224, 6.617, 6.005], [3.408, 8.948, 10.579], [3.294, 4.893, 11.369], [5.2, 2.578, 10.202], [3.369, 7.242, 14.418], [5.891, 5.716, 7.109], [1.317, 1.88, 8.409], [0.708, 3.971, 6.913], [5.942, 10.434, 9.416], [4.71, 4.739, 12.131], [0.189, 0.71, 8.567], [9.818, 6.382, 7.577], [7.812, 10.222, 12.292], [0.458, 9.828, 7.734], [9.933, 0.17, 5.442], [7.131, 9.432, 9.852], [9.016, 1.282, 6.158], [9.649, 4.621, 15.686], [6.062, 6.858, 5.935], [0.021, 0.44, 10.151], [9.345, 1.273, 7.779], [4.539, 5.926, 8.001], [3.7, 7.525, 9.861], [2.402, 7.455, 7.47], [7.304, 7.694, 11.738], [9.585, 5.311, 5.267], [0.396, 9.576, 10.96], [1.434, 2.886, 11.713], [4.741, 8.423, 7.522], [6.143, 1.287, 10.339], [0.158, 10.032, 14.074], [5.104, 2.772, 8.623], [7.965, 9.049, 11.185], [5.697, 9.625, 5.444], [1.774, 3.389, 7.978], [7.795, 5.788, 13.402], [5.662, 4.224, 6.509], [9.536, 8.702, 10.858], [3.788, 7.325, 8.277], [3.635, 8.952, 12.173], [3.972, 4.627, 23.351], [7.472, 9.879, 23.369], [5.722, 1.962, 22.254], [7.472, 0.847, 21.977], [5.092, 1.049, 16.805], [9.252, 2.309, 20.124], [5.723, 8.585, 23.739], [3.973, 3.374, 21.766], [7.475, 8.629, 21.784], [9.095, 7.002, 20.226], [5.961, 7.647, 20.2], [5.72, 5.774, 23.784], [5.718, 0.528, 23.79], [4.307, 5.499, 16.211], [8.017, 8.929, 19.22], [4.109, 7.942, 19.412], [7.314, 2.795, 19.483], [6.622, 9.992, 20.097], [0.315, 8.67, 18.356], [3.972, 0.846, 21.969], [1.62, 9.382, 17.11], [0.333, 6.96, 19.419], [3.971, 9.881, 23.366], [0.471, 0.848, 21.97], [0.472, 4.628, 23.357], [9.286, 4.528, 17.643], [3.974, 8.626, 21.783], [8.666, 9.877, 17.555], [7.47, 4.626, 23.355], [3.216, 8.205, 17.568], [2.222, 0.531, 23.787], [0.094, 2.918, 17.769], [5.777, 1.589, 20.177], [7.756, 4.826, 19.111], [2.223, 7.217, 22.264], [9.218, 3.335, 23.73], [3.108, 3.057, 17.209], [3.303, 1.725, 14.934], [3.926, 1.836, 18.524], [0.585, 3.043, 19.697], [9.225, 8.587, 23.74], [7.546, 6.961, 18.73], [4.45, 3.962, 13.482], [3.988, 9.633, 15.168], [7.472, 6.102, 21.971], [9.221, 1.965, 22.258], [7.313, 5.57, 16.716], [9.223, 7.218, 22.265], [2.224, 5.775, 23.784], [2.356, 2.142, 19.914], [1.366, 9.355, 14.983], [2.289, 7.252, 20.08], [5.655, 3.485, 15.838], [2.223, 3.335, 23.722], [0.467, 3.375, 21.773], [9.223, 0.53, 23.791], [2.222, 1.964, 22.253], [7.471, 3.375, 21.769], [9.506, 6.545, 17.735], [9.222, 5.775, 23.785], [0.473, 6.1, 21.97], [4.836, 9.8, 19.215], [0.472, 8.625, 21.783], [6.932, 1.997, 16.101], [0.472, 9.882, 23.365], [5.722, 7.217, 22.263], [5.72, 3.333, 23.724], [3.676, 3.829, 15.285], [5.453, 3.397, 18.513], [0.258, 6.575, 14.512], [3.973, 6.1, 21.966], [2.222, 8.587, 23.737], [5.732, 4.83, 17.292], [-0.086, 0.127, 16.77], [7.614, 8.164, 16.962], [8.629, 6.904, 15.343], [1.624, 4.085, 14.932], [8.284, 4.446, 11.641], [9.218, 9.402, 14.397], [2.908, 8.756, 13.853], [10.154, 4.298, 13.186], [4.964, 7.647, 16.084], [9.138, 2.434, 11.673], [7.627, 0.187, 14.078], [7.572, 0.733, 18.689], [-0.015, 2.529, 12.73], [2.504, 0.538, 17.6], [8.089, 1.893, 14.383], [5.428, 6.632, 18.142], [1.227, 1.946, 16.236], [5.792, 0.807, 14.351], [7.968, 2.929, 17.459], [7.557, 0.053, 16.04], [0.35, 4.936, 19.19]]}, "run_times": ["melt and quench of 2 cells with the learned potential PET-MAD, 64 runs (166 atoms): 3,699 to 5,642 s each on 4 vCPUs (AMD EPYC).", "r²SCAN relaxation in VASP, 128 runs (166 atoms): 1,316 to 18,866 s each on 16 vCPUs (AMD EPYC, Intel Xeon).", "HSE06 single point in VASP, 4 runs (166 atoms): 1,279 to 2,992 s each on 16 vCPUs (AMD EPYC, Intel Xeon)."]}